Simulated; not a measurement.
{"formula": "NaSr3NbO6", "space_group": "R-3c", "property": "band gap under pressure", "method": {"name": "r²SCAN, from cells of slightly less and more volume with the shape and atoms relaxed, at 0 K", "program": "dft", "known_error": "In our tests of r²SCAN on nine mostly stiff crystals without moments, the gap's dE/d ln V was on average 1.0 eV from the measured one and its dE/dP 7 meV per GPa, though a soft crystal's error per GPa can be many times that."}, "notes": ["The remaining notes are on the crystal's structure and ground state.", "In a wide-gap oxide of Ti, V, Nb, Ta, Mo or W, the gap in r²SCAN is typically 0 to 15% below the measured edge of absorption, by our tests."], "caution": "Some of these results are doubtful; see the notes after them.", "structure": {"cell": {"a": 9.781, "c": 11.579}, "sites": [["Na", "6a", 0, 0, 0.25], ["Sr", "18e", 0.3522, 0, 0.25], ["Nb", "6b", 0, 0, 0], ["O", "36f", 0.0256, 0.1792, 0.4004]], "relaxed_in": "r²SCAN", "starting_structure": "a calculated one from the Materials Project"}, "values": {"gap_slope_with_pressure_meV_per_GPa": 7.9, "gap_slope_with_log_volume_eV": -0.8, "least_direct_gap_slope_with_log_volume_eV": -0.8, "hydrostatic_bulk_modulus_GPa": 101}, "ground_state": {"method": "r²SCAN", "program": "dft", "energy_above_hull_meV_per_atom": 0, "band_gap_eV": 3.9, "magnetic_order": "none"}, "notes_on_the_results": {"notes": ["With 2% less and more volume (steps of 0.02 in ln V), and the shape and atoms relaxed, the pressure changes by +2.12 and −1.93 GPa, which is a bulk modulus of 101 GPa. Each 1% of volume changes a by 0.33% and c by 0.34%.", "The r²SCAN gap changes by +16 meV when squeezed and by −16 meV when stretched, so dE/d ln V is −0.80 eV and dE/dP is 7.9 meV per GPa.", "The gap stays direct, so the least direct gap has nearly the same slope.", "A slope of under 1 eV in the volume is within the method's error, so even its sign is unsure."]}, "run_times": {"this_property": ["r²SCAN relaxation in a fixed cell, 5 runs (22 atoms, 128 k-points): from 8 s (1 step) to 17 s (4 steps) on 16 vCPUs (AMD EPYC), summing to 62 s.", "r²SCAN single point with band energies, 3 runs (22 atoms, 32 k-points, bands at 24 k-points): 15 to 16 s each on 4 vCPUs (AMD EPYC), summing to 47 s.", "Together these used 20 vCPU-minutes."]}}